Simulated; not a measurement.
{"formula": "Sc4Zr5", "space_group": "I4/mmm", "property": "electric field gradients and quadrupole couplings", "method": {"name": "r²SCAN", "program": "dft", "known_error": "In our tests on 74 crystals, 83 quadrupole couplings of various elements lay typically 10% from the measured ones, and within 25% four times in five, though small ones can be far off."}, "notes": ["The gradients are for atoms at rest. Vzz is the tensor's principal value of largest size. A coupling is the size of eQVzz/h, for the isotope's tabulated quadrupole moment Q (Stone, IAEA, INDC(NDS)-0833, 2021). A site's number counts its element's sites in the structure's order."], "caution": "Some of these results are doubtful; see the notes after them.", "values": {"sites": {"Sc": {"Vzz_1e21_V_per_m2": 0.27, "asymmetry": 0.5, "Vzz_axis": "at right angles to c (along its bonds to Sc and Zr)", "isotope": "45Sc", "quadrupole_coupling_size_MHz": 1.43, "highest_NQR_line_MHz": 0.298}, "Zr1": {"Vzz_1e21_V_per_m2": -1.95, "asymmetry": 0.0, "isotope": "91Zr", "quadrupole_coupling_size_MHz": 8.31, "highest_NQR_line_MHz": 2.49}, "Zr2": {"Vzz_1e21_V_per_m2": -1.0, "asymmetry": 0.0, "isotope": "91Zr", "quadrupole_coupling_size_MHz": 4.25, "highest_NQR_line_MHz": 1.28}}}, "structure": {"cell": {"a": 9.702, "c": 4.556}, "sites": [["Sc", "8i", 0.3255, 0, 0], ["Zr", "2a", 0, 0, 0], ["Zr", "8h", 0.3362, 0.3362, 0]], "relaxed_in": "r²SCAN", "starting_structure": "a calculated one from the Alexandria database"}, "ground_state": {"method": "r²SCAN", "program": "dft", "energy_above_hull_meV_per_atom": 67, "magnetic_order": "none"}, "notes_on_the_results": {"notes": ["At Zr1 and Zr2, a coarser mesh of k-points may change the gradient by up to a quarter, or by 0.04 × 10²¹ V/m² where it is small."]}, "run_times": {"this_property": ["r²SCAN single point with electric field gradients, 2 runs (9 atoms): 8 s (1,029 k-points) and 13 s (2,187 k-points) on 16 vCPUs (AMD EPYC)."]}}